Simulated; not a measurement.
{"molecule": "As(iPr)3", "what": "The cross section and rate for the ionisation of triisopropylarsine by electrons, with its polarisability, in the gas", "formula": "C9H21As", "ligands": {"iPr": "isopropyl"}, "about": "Each species is calculated as one molecule in vacuum, in its lowest form found. Molecules are chosen to fill series, and some have never been made.", "series": ["The ions of M(iPr)3, in the gas", "The ions of AsX3, in the gas", "The ions of AsH₃₋ₙ(iPr)ₙ, in the gas", "The ions of AsMe₃₋ₙ(iPr)ₙ, in the gas", "The ions of As(iPr)₃₋ₙClₙ, in the gas"], "method": {"structure": "The lowest form found of the neutral, a singlet, from starts that the learned potential OrbMol-v2 proposed. It was relaxed in ωB97X-D3(BJ), in PySCF.", "cross_section": "The binary-encounter-Bethe (BEB) model of Kim and Rudd (Phys. Rev. A 50, 3954), a formula with no fitted constant, on the binding and kinetic energies of Hartree–Fock orbitals from PySCF 2.15.1. Those are in def2-TZVP. The level with the largest share (96%) of the orbital that ωB97X-D3(BJ)'s ion lacks is moved to ωB97M-V's vertical ionisation energy, as is any that lies above that, and the others keep Hartree–Fock's energies, which are often too deep. The rates depend strongly on those levels, so they're rougher than the peak. It's the total over all the ions that a collision gives, but leaves out excitation followed by autoionisation. Orbitals of like energies are listed together. Atoms beyond Ne have that basis uncontracted, and SBKJC core potentials, after Huo and Kim (Chem. Phys. Lett. 319, 576). Ionisation from those cores is left out.", "on_G₀W₀'s_levels": "The same sum, on ωB97X-D3(BJ)'s orbitals in that basis, with their binding energies from PySCF's G₀W₀ (density-fitted, by analytic continuation), and with no level moved. Each estimates a band of the photoelectron spectrum, without spin–orbit coupling, though beyond about 20 eV a real band often breaks up into satellites. Levels that DFT puts deeper than 40 eV only keep DFT's energies, and are marked so. A level's make-up is Löwdin's, in the free atoms' orbitals.", "dipole_and_polarisability": "ωB97M-V without its VV10 term, in PySCF, with all electrons in x2c-TZVPPall and diffuse functions. The polarisability is the electronic part alone, from the dipole in small static fields."}, "checks_against_measurements": ["On 13 measured peak cross sections of main-group molecules (etchants, CO2 and halides of Si, Ga, Ge and Sn), BEB on Hartree–Fock's levels is off by a mean of 1.54 Å² (20.6%), and it misses the limits that were set beforehand (20% in values, 50% in their differences, and 85% of those with the right sign). Its mean signed error is -9.8%, and its largest is 3.71 Å². Its differences between related molecules are 38% off, and 10 of the 11 that are clearly not zero have the right sign. On those 13, BEB on G₀W₀'s levels is off by 22.7%, and misses the limits too. On 7 more (alcohols, oxides of nitrogen and C2H2), which are too few to judge, the two are off by 12.5% and 20.6%, or 16.1% and 19.5% with a rough value for SiMe4.", "The rates, and the cross sections away from the peak, aren't checked.", "On 240 measured photoelectron bands up to 20 eV, of 50 small closed-shell molecules with no metal (matched in order), G₀W₀ is off by a mean of 0.24 eV (1.6%) and at most 1.0 eV, which passes the limit of 3% that was set beforehand. On 58 measured first bands of closed shells, many with heavy atoms, G₀W₀ is off by a mean of 0.15 eV (1.3%) and at most 0.5 eV, which passes the limit of 3% that was set beforehand. Radicals' aren't checked.", "On 16 measured polarisabilities (of hydrides, halides, three metallocenes and OsO4), ωB97M-V is off by a mean of 0.31 Å³ (3.6%), which passes the limit of 6% that was set beforehand, as do its trends. It had no case like this one, so this counts as unchecked."], "vertical_ionisation_energy_eV": {"ωB97M-V": 7.95, "PBE0-D3(BJ)": 7.81, "r²SCAN-D4": 7.8, "B2GP-PLYP-D3(BJ)": 7.92}, "Hartree–Fock_orbitals_[binding_eV,kinetic_eV,electrons]": [[8.5, 20.1, 2, "moved to the ionisation energy"], [10.4, 30.0, 4], [12.9, 32.0, 6], [13.2, 31.3, 6], [14.4, 27.2, 6], [14.8, 27.4, 4], [15.2, 27.0, 4], [15.9, 25.1, 4], [16.6, 25.0, 2], [17.1, 23.6, 4], [18.9, 25.3, 2], [21.4, 32.9, 4], [23.2, 25.0, 2], [25.2, 34.8, 6], [28.5, 34.8, 4], [29.3, 30.8, 2], [305.3, 435.9, 18]], "BEB_cross_section_Å²": {"8 eV": 0.0147, "10 eV": 0.627, "12 eV": 1.57, "15 eV": 3.87, "20 eV": 10.1, "30 eV": 19.3, "50 eV": 26.9, "70 eV": 28.3, "100 eV": 27.3, "200 eV": 21.3, "500 eV": 12.3, "1000 eV": 7.43}, "its_peak": {"eV": 72, "Å²": 28.3}, "BEB_rate_coefficient_for_Maxwellian_electrons_m³_per_s": {"kT = 2 eV": {"value": 9.2e-16, "with_the_methods'_highest_and_lowest_ionisation_energies": [9.2e-16, 9.9e-16]}, "kT = 3 eV": {"value": 6.3e-15, "with_the_methods'_highest_and_lowest_ionisation_energies": [6.3e-15, 6.5e-15]}, "kT = 5 eV": {"value": 3.8e-14, "with_the_methods'_highest_and_lowest_ionisation_energies": [3.8e-14, 3.9e-14]}, "kT = 10 eV": {"value": 2e-13, "with_the_methods'_highest_and_lowest_ionisation_energies": [2e-13, 2e-13]}}, "on_G₀W₀'s_levels": {"G₀W₀_levels_[binding_eV,kinetic_eV,electrons,make-up]": [[8.1, 21.3, 2, "63% As 4p"], [9.8, 30.8, 4, "56% C 2p, 22% As 4p"], [12.0, 32.5, 6, "64% C 2p, 33% H 1s"], [12.3, 31.8, 6, "65% C 2p, 32% H 1s"], [13.6, 27.9, 8, "60% C 2p, 36% H 1s"], [14.0, 28.3, 4, "66% C 2p, 29% H 1s"], [14.2, 26.8, 2, "64% C 2p, 28% H 1s"], [14.8, 25.7, 4, "66% C 2p, 28% H 1s"], [15.3, 25.5, 2, "68% C 2p, 26% H 1s"], [15.7, 24.0, 4, "67% C 2p, 24% H 1s"], [17.0, 27.3, 2, "48% C 2p, 22% H 1s"], [19.1, 33.6, 4, "32% C 2s, 32% H 1s"], [20.3, 24.5, 2, "32% C 2p, 25% As 4s"], [22.2, 35.6, 6, "48% C 2s, 34% H 1s"], [24.6, 35.6, 4, "63% C 2s, 23% H 1s"], [25.1, 30.6, 2, "59% C 2s, 21% H 1s"], [279.4, 435.5, 18, "99% C 1s", "DFT's"]], "BEB_cross_section_Å²": {"10 eV": 0.57, "12 eV": 1.67, "15 eV": 5.07, "20 eV": 12.4, "30 eV": 22.8, "50 eV": 30.7, "70 eV": 31.9, "100 eV": 30.5, "200 eV": 23.6, "500 eV": 13.5, "1000 eV": 8.13}, "its_peak": {"eV": 68, "Å²": 31.9}, "BEB_rate_coefficient_for_Maxwellian_electrons_m³_per_s": {"kT = 2 eV": 1e-15, "kT = 3 eV": 7.5e-15, "kT = 5 eV": 4.6e-14, "kT = 10 eV": 2.3e-13}, "agreement": "Its first level, at 8.14 eV, is 2% above ωB97M-V's vertical ionisation energy. Its peak is 13% above that on Hartree–Fock's levels, and its rate at kT = 3 eV is 19% above theirs."}, "in_ωB97M-V": {"dipole_moment_D": 1.1, "mean_polarisability_Å³": 21.8}, "atoms_in_ωB97X-D3(BJ)_Å": "As 0.000 0.000 0.000; C -2.584 -0.340 1.495; C -1.159 -0.877 1.355; C -0.429 -0.868 2.702; H -3.150 -0.950 2.220; H -2.590 0.695 1.871; H -3.136 -0.354 0.545; H -1.215 -1.922 1.006; H -0.300 0.161 3.077; H -0.995 -1.431 3.464; H 0.574 -1.313 2.620; C 0.156 -2.395 -1.556; C -0.511 -1.018 -1.615; C -2.006 -1.128 -1.903; H 1.243 -2.310 -1.400; H -0.013 -2.955 -2.492; H -0.252 -3.005 -0.733; H -0.034 -0.448 -2.430; H -2.180 -1.621 -2.876; H -2.498 -0.144 -1.938; H -2.516 -1.735 -1.138; C -0.644 2.648 0.846; C -0.945 1.701 -0.318; C -0.494 2.306 -1.649; H -1.168 3.611 0.718; H 0.436 2.858 0.908; H -0.953 2.226 1.815; H -2.028 1.510 -0.359; H 0.604 2.399 -1.691; H -0.918 3.316 -1.781; H -0.813 1.698 -2.509", "run_times": ["ωB97X-D3(BJ) relaxations of a neutral species, with its vibrations, and its single points in four functionals and with spin–orbit coupling, and its ions at that structure, its Hartree–Fock orbitals and its dipole in small fields, in PySCF (31 atoms): 1,101 s on 16 vCPUs (AMD EPYC).", "ωB97X-D3(BJ) single points of a neutral and its cation, with the neutral's Hartree–Fock orbitals and G0W0 levels, in PySCF (31 atoms): 321 s on 16 vCPUs (Intel Xeon)."]}